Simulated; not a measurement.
{"formula": "Pd8BiTe2", "space_group": "Cm", "property": "orbital make-up of the electronic states", "method": {"name": "r²SCAN, with Löwdin's projections of the states", "program": "our DFT code", "known_error": "In our tests on 61 crystals, our DFT code and VASP agreed within 0.05 eV on a centre and 1 point on a share nine times in ten, but another choice of orbitals often changes a share by 10 to 60% of itself, and typically moves a centre by 0.1 eV, or by 0.3 for an early metal's d and 0.7 for a metal's p."}, "notes": ["Our DFT code projects the states on free atoms' orbitals, made orthogonal by Löwdin's method, and our own script averages over energy, so counts and shares are approximate.", "A shell's centre is the mean energy of the middle 80% of its filled states, over all its element's atoms, and its marks are the means around their 10% and 90% points. Its count includes its share of the bonds, so a formally empty shell has one too.", "Energies are from the Fermi level, and states are counted down to −12 eV, or −17 for Bi 6s, Bi 6p, Te 5s and Te 5p. A shell may have gaps between its marks, so its centre is a mean and needn't be a level. Weight in a distant band can pull a mark far out, and the centre too.", "Densities of states are of both spins, and are converged to about 5%, except beside narrow peaks and in dips. Those at the Fermi level are averaged over about 0.1 eV, so beside a steep edge they take in its tail.", "The rest of the states lies in shells that aren't named, such as most elements' outer s, or in no orbital, as between the atoms. Most metals' empty p shells aren't projected on, so their neighbours' counts and shares take in part of that weight.", "These states are calculated without spin–orbit coupling, which would split Bi 6p and Te 5p."], "values": {"filled_shells": {"Pd 4d": {"electrons_per_atom": 9.4, "centre_eV": -2.83, "lower_mark_eV": -4.8, "upper_mark_eV": -1.3}, "Bi 6s": {"electrons_per_atom": 1.7, "centre_eV": -11.49, "lower_mark_eV": -12.0, "upper_mark_eV": -4.4}, "Bi 6p": {"electrons_per_atom": 3.1, "centre_eV": -3.96, "lower_mark_eV": -5.8, "upper_mark_eV": -0.8}, "Te 5s": {"electrons_per_atom": 1.7, "centre_eV": -12.91, "lower_mark_eV": -13.5, "upper_mark_eV": -5.8}, "Te 5p": {"electrons_per_atom": 4.0, "centre_eV": -5.2, "lower_mark_eV": -6.7, "upper_mark_eV": -1.0}}, "states_at_the_fermi_level_per_eV_per_atom": 0.48, "mean_states_per_eV_per_atom_in_ranges_from_the_fermi_level": {"−1.5 to 0 eV": 0.84, "−0.3 to 0 eV": 0.47, "0 to 0.3 eV": 0.42, "0 to 1.5 eV": 0.36}, "shares_at_the_fermi_level_percent": {"Pd 4d": 52, "Te 5p": 19, "Bi 6p": 9, "Te 5s": 5, "Bi 6s": 2, "the rest": 13}, "states_at_the_fermi_level_per_eV_per_atom_of_its_element": {"Pd 4d": 0.34, "Bi 6s": 0.11, "Bi 6p": 0.46, "Te 5s": 0.13, "Te 5p": 0.5}}, "structure": {"cell": {"a": 7.461, "b": 13.342, "c": 4.722, "beta": 123.86}, "sites": [["Pd", "2a", 0, 0, 0], ["Pd", "2a", 0.2606, 0, 0.7464], ["Pd", "4b", 0.1315, 0.3809, 0.9402], ["Pd", "4b", 0.3331, 0.1771, 0.1369], ["Pd", "4b", 0.3648, 0.3057, 0.6652], ["Bi", "2a", 0.5995, 0, 0.4176], ["Te", "4b", 0.0802, 0.1602, 0.38]], "relaxed_in": "r²SCAN", "starting_structure": "a calculated one from the Alexandria database"}, "ground_state": {"method": "r²SCAN", "program": "our DFT code", "energy_above_hull_meV_per_atom": 18, "magnetic_order": "none"}, "notes_on_the_results": {"notes": ["Within 1.5 eV of the Fermi level the density of states, per eV and atom and averaged over about 0.1 eV, is highest (1.80) at the lower end of that range. Within 1.5 eV of the Fermi level it is lowest (0.32) at +0.65 eV."]}, "run_times": {"this_property": ["Our DFT code, r²SCAN single point with density of states (11 atoms, 8×8×8 k-mesh, 15×15×15 k-mesh for the density of states): 4.9 min on 16 vCPUs (Intel Xeon)."]}}